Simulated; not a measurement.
{"formula": "K2NiI2Br2", "space_group": "Fmmm", "property": "refractive index and optical absorption", "method": {"name": "r²SCAN+U+rVV10 by independent particles, moved to HSE06's gap, without excitons, local fields, phonons or spin–orbit coupling", "program": "dft", "known_error": "We have no test on magnets, and in our tests on 54 other crystals with direct gaps over 1.2 eV, it missed the refractive index measured below the gap by 3% on average."}, "notes": ["Those differ slightly, which adds to the error of any difference between the runs, and can by itself fail a check.", "In a magnet one shift for all transitions is crude, and those within an ion's own shell, which colour many such crystals, are missing. If p, d or f levels of I form a band edge, spin–orbit coupling mixes them, which can brighten a weak or forbidden transition, though not one that parity forbids, and can shrink the spread between polarisations.", "The onsets share the error of HSE06's gap. In our tests on 44 magnetic insulators of 3d metals, HSE06 missed the measured gap, mostly an edge of absorption, by 0.7 eV on average, and was usually too wide.", "The remaining notes are on the crystal's structure and ground state.", "In our tests on five chlorides and bromides, the gap in r²SCAN with a U was up to 1.5 eV too narrow.", "r²SCAN+U+rVV10 can choose the wrong magnetic order, or give one to a crystal that really has none."], "caution": "Some of these results are doubtful; see the notes after them.", "values": {"refractive_index_at_long_wavelengths": 1.86, "electronic_permittivity": 3.46, "refractive_index_at_589_nm": 1.97, "refractive_index_at_589_nm_by_polarisation": {"along a": 1.82, "along b": 2.12, "along c": 1.96}, "birefringence_at_long_wavelengths": 0.222, "birefringence_at_589_nm": 0.3, "abbe_number": null, "onset_of_direct_absorption_at_1_per_μm_eV": 2.4, "onset_above_band_gap_eV": 0.3, "onset_of_direct_absorption_at_10_per_μm_eV": 3.23, "direct_absorption_at_589_nm_per_μm": 0, "efficiency_of_an_ideal_solar_cell_0.5_μm_thick_by_direct_absorption_percent": 13.1}, "structure": {"cell": {"a": 8.568, "b": 9.806, "c": 11.862}, "sites": [["K", "8f", 0.25, 0.25, 0.25], ["Ni", "4a", 0, 0, 0], ["I", "8h", 0, 0.2758, 0], ["Br", "8i", 0, 0, 0.2068]], "relaxed_in": "r²SCAN+U+rVV10 (U = 2.4 eV on Ni)", "starting_structure": "a calculated one from the Alexandria database"}, "ground_state": {"method": "r²SCAN+U+rVV10", "program": "dft", "energy_above_hull_meV_per_atom": 125, "magnetic_order": "antiferromagnetic"}, "notes_on_the_results": {"notes": ["Every transition is moved up by 0.77 eV, which makes the least direct gap 2.11 eV, as in HSE06. That is also its band gap, to within 0.02 eV.", "The transition across r²SCAN+U+rVV10's least direct gap is weak: its Kane energy 2|p|²/m is 0.01 eV, as a mean over polarisations (0.00 along a, 0.04 along b and 0.00 along c). No transition at that point up to 3.0 eV higher has a mean Kane energy of 1 eV.", "Some polarisation reaches 1 per μm at 2.36 eV, and at 2.72 eV all of them do, a spread of 0.36 eV. By axis, it is first reached at 2.36 eV along a, 2.72 eV along b and 2.72 eV along c. In between, the strongest absorption falls back to 1.8 per μm, at 2.72 eV.", "Up to 9 eV, the mean ε₂, smoothed by 0.1 eV, has peaks of 0.53 at 2.9 eV, 2.3 at 3.4 eV, 2.0 at 5.3 eV and 6.2 at 8.2 eV.", "The mean index rises by 0.0654 from 656 to 486 nm, for an Abbe number of 14.8, which doesn't count, since the crystal absorbs at or near those wavelengths.", "The mean indices, the absorption, its onsets and the efficiency are from n and k averaged over the three principal polarisations, whose permittivities are the eigenvalues of the complex tensor. The electronic permittivity is the mean of those eigenvalues in the static limit, and so needn't be the mean index squared.", "Sunlight (AM1.5G) offers 12.5 mA/cm² above the band gap of 2.10 eV, of which a film 500 nm thick on a mirror, with no reflection at its front, absorbs 8.0. With only the radiative loss of a perfect absorber with that gap, a film's efficiency would be 13.1%.", "Spin–orbit coupling, which is left out, narrows the band gap by an estimated 0.08 eV, and may move the onsets by as much. The absorption at 589 nm could then be much stronger."]}, "run_times": {"this_property": ["HSE06 single point with band energies (14 atoms, 3×3×3 k-mesh, bands at 7 k-points, spin-polarised): 3.2 min on 16 vCPUs (Intel Xeon).", "PBEsol+U single point (14 atoms, 8 k-points, spin-polarised): 11 s on 4 vCPUs (Intel Xeon).", "PBEsol+U single point, 4 runs (14 atoms, 8 k-points, spin-polarised): 5 s each on 16 vCPUs (Intel Xeon), summing to 20 s.", "PBEsol+U search for the lowest filling of the orbitals (14 atoms, 8 k-points, spin-polarised, light settings): 1.8 min on 4 vCPUs (Intel Xeon).", "HSE06 single point (14 atoms, 3×3×3 k-mesh, spin-polarised): 6.8 min on 16 vCPUs (Intel Xeon).", "HSE06 single point with band energies (14 atoms, 3×3×3 k-mesh, bands at 7 k-points, spin-polarised): 3.8 min on 32 vCPUs (Intel Xeon).", "r²SCAN+U+rVV10 single point with independent-particle optics, 2 runs (14 atoms, 96 k-points, spin-polarised): 30 s (1 k-point for the optics, 34 empty bands) and 15 min (95 empty bands, k·p interpolation between the k-points) on 16 vCPUs (Intel Xeon).", "Together these used 9.2 vCPU-hours."]}}